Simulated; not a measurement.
{"formula": "CuSbS2", "space_group": "Pnma", "property": "point defect", "of": {"defect": "F on S's site", "site": ["S", "4c", 0.378, 0.25, 0.5986]}, "method": {"name": "r²SCAN+rVV10 supercell at one k-point, searched from several starting structures in PBEsol, corrected for its size, and set against HSE06's band edges", "program": "VASP 6.6.1, with our DFT code for the band edges and the permittivity, and pydefect 0.10.1 for the correction", "known_error": "Twenty donors' levels were 0.15 eV from measured ones on average, but the seven deeper than 0.1 eV were 0.4 off and the worst 1.4; formation energies were 0.5 eV off for Schottky and Frenkel pairs, nearly all in halides, and a like calculation of neutral oxygen vacancies was 0.8 eV off."}, "notes": ["Charges from +1 to −1 were calculated, in a supercell of 64 atoms whose images lie 9.7 Å apart. There, at one mean-value k-point, away from Γ, VASP relaxed eleven defect structures with PBEsol, and then, with r²SCAN+rVV10, the best at each charge that the defect held. A relaxation stops, often at its first step in the second functional, once it is predicted to gain under 4 meV more in the first or 8 meV in the second, and that gain is counted. One that runs out of steps may have up to 50 meV left. The size correction (after Kumagai and Oba) uses a static permittivity of 15 to 38 by axis. Of two sites it is on the one that is lowest at a charge of +1, by 0.14 eV in PBEsol. Its other charges were started only there, and on another site its levels may differ.", "F₂ is taken as no richer than at 1000 K and 1 bar, and all else is at 0 K.", "Only the nearest neighbours are listed, so longer bonds may be left out.", "The remaining notes are on the crystal's structure and ground state.", "r²SCAN+rVV10 puts Cu's and Ag's filled d levels too high, so such a compound's gap is typically 0.6 to 1.1 eV too narrow, and can close."], "caution": "Some of these results are doubtful; see the notes after them.", "values": {"host_band_gap_eV": 1.62, "stable_charges": [1, -1], "further_charges_may_be_stable": true, "transition_levels": [{"charges": "+1/-1", "above_valence_band_eV": 1.11, "below_conduction_band_eV": 0.51}], "formation_energy_with_fermi_level_at_valence_band_top_eV": {"+1": 0.38, "0": 1.51, "-1": 2.59}, "formation_energy_with_fermi_level_in_mid_gap_eV": 1.19, "growth_for_these_energies": {"favours_the_defect": "most", "chemical_potentials_from_elements_at_0_K_eV": {"F": -3.35, "S": -0.53}, "in_equilibrium_with": ["elemental Sb", "solid Cu₉Sb₄S₁₂ (structure by analogy)", "solid SbF₃ from the Materials Project"]}, "capture_of_a_carrier": {"charge_before": -1, "captures": "hole", "zero_phonon_line_eV": 1.08, "relaxation_energy_eV": 0.3, "mean_phonon_energy_meV": 13, "huang_rhys_factor": 21.9, "classical_barrier_to_nonradiative_capture_eV": 0.52, "emission_peak_if_radiative_eV": 0.79, "emission_width_at_300_K_eV": 0.29}}, "structure": {"cell": {"a": 6.045, "b": 3.772, "c": 14.41}, "sites": [["Cu", "4c", 0.2458, 0.25, 0.1736], ["Sb", "4c", 0.2738, 0.25, 0.9364], ["S", "4c", 0.1216, 0.25, 0.3224], ["S", "4c", 0.378, 0.25, 0.5986]], "relaxed_in": "r²SCAN+rVV10", "starting_structure": "a measured one from the Crystallography Open Database"}, "ground_state": {"method": "r²SCAN+rVV10", "program": "our DFT code", "energy_above_hull_meV_per_atom": 2, "magnetic_order": "none"}, "notes_on_the_results": {"notes": ["Aligned by the mean electrostatic potential, HSE06's valence-band top lies 0.55 eV below r²SCAN+rVV10's, and its conduction-band bottom 0.08 eV above r²SCAN+rVV10's, whose gap is 0.99 eV with the supercell's settings. These values leave out spin–orbit coupling, which hardly changes the ground state's gap. Unless it is said below, a deep level stays put while those edges move, so its depth changes by that edge's shift.", "The level (+1/−1) takes more than one electron at once, but there the charge 0 lies 0.03 eV higher, so near that a negative U isn't shown.", "At a charge of +1, it has 1 Sb at 1.97 Å, where S had 2 Cu at 2.30 Å and 1 Sb at 2.44 Å (of which 2 Cu are now 3.21 Å away), and lies 0.6 Å off the site. At a charge of −1, it has 2 Sb at 2.12 to 2.49 Å, where S had 2 Cu at 2.30 Å and 1 Sb at 2.44 Å (of which 2 Cu are now 3.31 to 3.37 Å away and 1 Sb is now 2.99 Å away), and lies 1.2 Å off the site.", "These energies put the crystal 2 meV per atom above its competing phases of other formulas, which is within the functional's error, so it is taken as level with them, which narrows the chemical potentials' range or fixes them.", "At a charge of −1 the defect can capture a hole from the valence-band top, which frees 1.08 eV. The atoms then move, by 7.7 amu^½ Å in mass-weighted distance, and give 0.30 eV to phonons, so the emission peaks at 0.79 eV. Of that relaxation, 0.04 eV is the correction for the cell's size, mostly for the ions' polarisation beyond it. The motion and its forces are only those within the cell. By the forces that set off that motion, the phonons' mean energy is 13 meV, and so the Huang–Rhys factor is 22. That makes the band 0.15 eV wide at half its height in the cold, and 0.29 eV at 300 K. The two states' parabolas cross 0.52 eV up, which is the classical barrier to capture without light. Any error in HSE06's gap passes into these energies. This capture is at the level (0/−1), 1.08 eV above the valence-band top and 0.54 eV below the conduction-band bottom. That isn't among the levels above, since the state at a charge of 0 misses being stable by 0.03 eV where it comes nearest. In that state, with one unpaired electron and 47% of the atoms' spin on one Sb, it has 2 Sb at 2.25 to 2.33 Å, where S had 2 Cu at 2.30 Å and 1 Sb at 2.44 Å (of which 2 Cu are now 3.38 Å away and 1 Sb is now 2.88 Å away), and lies 1.1 Å off the site. Stiff modes rule the phonons' mean energy, so the Huang–Rhys factor is a lower bound. In our tests in GaN, this method's emission peaks were 0.15 to 0.9 eV too low.", "Not every starting structure settled in the search for a distortion that traps an electron at a charge of +1, so a lower state at a charge of 0 may have been missed.", "The remaining notes are on the crystal's structure and ground state.", "Learned potentials relaxed some other structures of this formula and put them higher, and DFT didn't calculate them, so one may still be lower."]}, "run_times": {"this_property": ["Our DFT code, r²SCAN single point, 2 runs (16 atoms): 13 s (30 k-points) and 25 s (120 k-points) on 4 vCPUs (Intel Xeon).", "Our DFT code, r²SCAN single point with band energies (16 atoms, 30 k-points, bands at 56 k-points): 8 s on 16 vCPUs (AMD EPYC).", "Our DFT code, r²SCAN single point with band energies, 5 runs (16 atoms): from 12 s (30 k-points, bands at 15 k-points) to 23 s (30 k-points, bands at 29 k-points) on 4 vCPUs, summing to 89 s.", "Our DFT code, HSE06 single point with band energies (16 atoms, 64 k-points, bands at 4 k-points): 4.4 min on 16 vCPUs (AMD EPYC).", "Our DFT code, r²SCAN DFPT Γ-point phonons, permittivity and Born charges with their ground state (16 atoms, 80 k-points, further k-points of its own for the field's response): 1.9 min on 16 vCPUs (AMD EPYC).", "pydefect, finite-size charge corrections, 11 runs: 2 to 3 s each on 4 vCPUs (AMD EPYC), summing to 29 s.", "Its runs, timed or not, include those on the perfect crystal, and any on an element, but not those behind its hull of competing phases."]}}